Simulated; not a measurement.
{"formula": "KSb4F13", "space_group": "I4/m", "property": "Seebeck coefficient against doping and temperature", "of": {"carriers": "holes"}, "method": {"name": "Boltzmann equation at a constant relaxation time, on HSE06's bands with spin–orbit coupling, as our own script fitted them to its levels and r²SCAN's", "program": "The DFT code and BoltzTraP2 26.3.1", "known_error": "In our only tests with gaps over 1 eV in r²SCAN, on three oxides and TiCoSb, whose gaps reach 2.2 eV, it fell short of all 14 measured coefficients, typically by a third."}, "notes": ["BoltzTraP2 interpolated the bands from 84 k-points that symmetry leaves distinct, and misses further points near the edges by about 1 meV.", "Each mass is that of one parabolic band with as many holes and the same conductivity or Seebeck coefficient.", "The values without an axis are for grains of all orientations side by side.", "While one sign of carrier conducts, the coefficient depends on how the relaxation time changes with energy, and not on its length. The second set of values has scattering in proportion to the density of states, which in doped crystals missed measurements by more, nearly always falling short, and sometimes had the wrong sign.", "Doping only moves the Fermi level in the static crystal's bands, which is crude at 10²¹ per cm³. Phonon drag and polarons are left out, and whether the crystal can be so doped or so heated isn't calculated.", "The remaining notes are on the crystal's structure and ground state.", "A real form can lie above another if it is made at high pressure or temperature. DFT can also misrank two forms, as r²SCAN puts rutile above anatase, and hcp Co above bcc.", "The gap of a halide in r²SCAN+rVV10 is typically 25 to 35% too narrow, by our tests."], "caution": "Some of these results are doubtful; see the notes after them.", "structure": {"cell": {"a": 9.913, "c": 5.556}, "sites": [["K", "2a", 0, 0, 0], ["Sb", "8h", 0.2256, 0.4944, 0], ["F", "2b", 0, 0, 0.5], ["F", "8h", 0.0683, 0.6178, 0], ["F", "16i", 0.1123, 0.2041, 0.2516]], "relaxed_in": "r²SCAN+rVV10", "starting_structure": "a calculated one from the Materials Project"}, "values": {"net_doping_per_cm3": [1e+18, 1e+19, 1e+20, 1e+21], "seebeck_coefficient_microvolt_per_K": {"300 K": [713, 515, 317, 125], "600 K": [784, 586, 388, 194], "900 K": [830, 631, 433, 238]}, "seebeck_coefficient_with_scattering_by_density_of_states_microvolt_per_K": {"300 K": [674, 476, 280, 101], "600 K": [754, 556, 359, 167], "900 K": [819, 622, 424, 234]}, "seebeck_coefficient_by_axis_microvolt_per_K": {"a": {"300 K": [702, 504, 306, 114], "600 K": [788, 590, 393, 204], "900 K": [845, 646, 449, 256]}, "c": {"300 K": [726, 528, 330, 136], "600 K": [780, 581, 383, 184], "900 K": [812, 614, 416, 217]}}, "conductivity_over_relaxation_time_1e18_per_ohm_m_s": {"300 K": [0.0048, 0.048, 0.48, 4.0], "600 K": [0.0033, 0.033, 0.33, 3.0], "900 K": [0.0026, 0.026, 0.26, 2.4]}, "conductivity_over_relaxation_time_by_axis_1e18_per_ohm_m_s": {"a": {"300 K": [0.0039, 0.039, 0.38, 3.0], "600 K": [0.0025, 0.025, 0.25, 2.3], "900 K": [0.0021, 0.021, 0.21, 1.9]}, "c": {"300 K": [0.0068, 0.068, 0.67, 6.1], "600 K": [0.0049, 0.049, 0.48, 4.4], "900 K": [0.0036, 0.036, 0.35, 3.3]}}, "fermi_level_below_the_valence_band_top_eV": {"300 K": [-0.16, -0.1, -0.04, 0.04], "600 K": [-0.37, -0.26, -0.14, 0.0], "900 K": [-0.61, -0.43, -0.25, -0.06]}, "conductivity_mass_in_electron_masses": {"300 K": [5.8, 5.8, 5.9, 7.0], "600 K": [8.5, 8.5, 8.6, 9.5], "900 K": [11, 11, 11, 12]}, "seebeck_mass_in_electron_masses": {"300 K": [5.5, 5.5, 5.4, 4.8], "600 K": [4.8, 4.8, 4.7, 4.6], "900 K": [4.5, 4.5, 4.5, 4.4]}, "highest_power_factor_over_relaxation_time_1e10_W_per_m_K2_s": {"300 K": 7.3, "600 K": 11, "900 K": 14}, "doping_at_that_power_factor_per_cm3": {"300 K": 5e+20, "600 K": 1e+21, "900 K": 1e+21}, "seebeck_coefficient_at_that_power_factor_microvolt_per_K": {"300 K": 181, "600 K": 194, "900 K": 238}, "gap_of_these_bands_eV": 5.98}, "ground_state": {"method": "r²SCAN+rVV10", "program": "dft", "energy_above_hull_meV_per_atom": 63, "magnetic_order": "none"}, "notes_on_the_results": {"notes": ["The holes are so heavy that they may hop rather than move in bands, which the calculation assumes.", "The bands are r²SCAN's, corrected by a fit to HSE06's own levels at 36 k-points. Near the edges the fit misses a point that is left out of it by about 3 meV, on average.", "The bands have a gap of 5.98 eV, against a gap of 5.12 eV in r²SCAN with spin–orbit coupling.", "Within 0.3 eV of their top, the valence bands have maxima at the zone-boundary point k = (0.5, 0.5, 0.5) (2 valleys), at the zone-boundary point k = (0.5, 0, 0.5) (one valley, 0.16 eV lower) and at a point near k = (0, 0, 0.43) (2 valleys, 0.17 eV lower). Here k is in the reciprocal axes of the conventional cell. Valleys with a barrier of under 15 meV between them count as one.", "The highest power factor is sought among the dopings of 10¹⁷ to 10²¹ per cm³ that give the coefficient the carriers' own sign, and leave the Fermi level within 0.5 eV of the gap. At 600 and 900 K it is still rising at one of those limits.", "The remaining notes are on the crystal's structure and ground state.", "The crystal lies 63 meV per atom above another structure of this formula, one from the Materials Project in space group I-4."]}, "run_times": {"this_property": ["r²SCAN single point, 2 runs (18 atoms): 11 s (32 k-points) and 13 s (160 k-points) on 4 vCPUs (AMD EPYC).", "r²SCAN single point with band energies (18 atoms, 32 k-points, bands at 46 k-points): 7 s on 16 vCPUs (AMD EPYC).", "r²SCAN single point with band energies, 2 runs (18 atoms, 32 k-points): 14 s (bands at 25 k-points) and 17 s (bands at 30 k-points) on 4 vCPUs (AMD EPYC).", "r²SCAN+SOC single point with band energies, 3 runs (18 atoms, 32 k-points): from 11 s (bands at 6 k-points) to 65 s (bands at 88 k-points) on 16 vCPUs (Intel Xeon), summing to 95 s.", "Gaussian-process model of a hybrid's correction to the bands, 3 runs: 2 to 3 s each on 4 vCPUs (Intel Xeon), summing to 7 s.", "HSE06+SOC single point with band energies, 4 runs (18 atoms, 3×3×3 k-mesh, light settings): from 79 s (bands at 6 k-points) to 1.7 min (bands at 9 k-points) on 32 vCPUs (Intel Xeon), summing to 6.2 min.", "BoltzTraP2, band interpolation and Boltzmann transport (18 atoms, 10 bands, 84 irreducible k-points): 7 s on 4 vCPUs (Intel Xeon).", "BoltzTraP2, band interpolation and search for valleys (18 atoms, 10 bands, 84 irreducible k-points): 5 s on 4 vCPUs (Intel Xeon).", "Together these used 3.8 vCPU-hours."]}}